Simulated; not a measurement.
{"formula": "Sc6S5", "space_group": "C2/m", "property": "electron–phonon coupling and superconductivity", "method": {"name": "Harmonic phonons and their coupling to the electrons by linear response in r²SCAN, without spin–orbit coupling, and then the isotropic Eliashberg equations, with an assumed μ* of 0.13, the conventional value (arXiv:cond-mat/9604124), which we take at the phonons' root mean square energy", "program": "dft", "known_error": "In our tests on 39 superconductors it gave 0.3 to 5.5 times the measured transition temperature, and typically 1.3 times, on 20 its λ was typically 1.5 times the value inferred from experiment, and a few metals that hardly superconduct, or don't, got transitions of up to 12 K."}, "notes": ["The mesh of phonons stands for a supercell 13 Å wide. The electrons' smearing of 0.4 eV, with which the phonons were calculated, can hide a weak charge-density wave. For the sums over the Fermi surface, the phonons and their coupling were interpolated onto a much denser mesh.", "A transition temperature of zero means that none was found down to 0.1 K.", "Our own script gets the gap at 0 K, which is Δ and not 2Δ, from the isotropic transition by Mitrović's fit, the coherence length from that gap, and the penetration depth from λ and the plasma energy, as means over directions for a crystal without defects."], "caution": "Some of these results are doubtful; see the notes after them.", "values": {"electron_phonon_coupling_lambda": 0.36, "lambda_by_the_element_that_moves": {"Sc": 0.25, "S": 0.11}, "three_lowest_branches_share_of_lambda_percent": 16, "most_strongly_coupled_share_of_the_zone_that_gives_half_of_lambda_percent": 42, "superconducting_temperature_K": 0.15, "superconducting_temperature_at_other_mu_star_K": {"0.10": 0.46, "0.16": 0}, "superconducting_temperature_anisotropic_K": 0.21, "superconducting_temperature_by_mcmillans_formula_K": 0.17, "superconducting_temperature_by_allen_and_dynes_formula_K": 0.17, "superconducting_gap_meV": 0.022, "london_penetration_depth_nm": 94, "coherence_length_nm": 2000, "sommerfeld_coefficient_with_phonon_enhancement_mJ_per_K2_per_mol_of_formula_units": 17, "states_of_both_spins_at_fermi_level_per_eV_per_atom": 0.47, "plasma_energy_eV": 2.4, "root_mean_square_fermi_speed_1e6_m_per_s": 0.3, "coupling_weighted_logarithmic_mean_phonon_energy_meV": 22, "coupling_weighted_root_mean_square_phonon_energy_meV": 26, "lambda_times_mean_square_phonon_energy_meV2": 230, "phonon_energy_below_which_half_of_lambda_lies_meV": 21, "highest_phonon_energy_meV": 45}, "structure": {"cell": {"a": 6.312, "b": 10.92, "c": 6.319, "beta": 109.5}, "sites": [["Sc", "4i", 0.2441, 0, 0.7555], ["Sc", "8j", 0.2467, 0.1697, 0.2488], ["S", "2a", 0, 0, 0], ["S", "4g", 0, 0.3334, 0], ["S", "4h", 0, 0.1663, 0.5]], "relaxed_in": "r²SCAN", "starting_structure": "a calculated one from the Alexandria database"}, "ground_state": {"method": "r²SCAN", "program": "dft", "energy_above_hull_meV_per_atom": 4, "magnetic_order": "none"}, "notes_on_the_results": {"notes": ["The anisotropic transition temperature is from equations that let the gap vary over the Fermi surface, and follow the density of states away from the Fermi level. At a quarter of that temperature, the middle 90% of the states at the Fermi level have gaps of 0.020 to 0.038 meV, a spread of 61% of their mean. With a transition under 1 K, that spread is unsure, and isn't among the values.", "With an eighth of the points on the mesh for the Fermi surface, λ comes out within 1%, and the transition within 0.1 K. The density of states on the mesh for the Fermi surface is 4% above the converged one, so λ is probably about as much too high. The figure that is given for the states at the Fermi level is the converged one, and not the mesh's. The phonons' own mesh wasn't refined. At q = (0, 0, 0.5), q = (0, 1, 0.5) and q = (0.5, 0.5, 0) in the reciprocal axes of the cell that is given, where a distortion would double the primitive cell, the phonons are merely interpolated, so an instability there could be missed."]}, "run_times": {"this_property": ["r²SCAN single point, 2 runs (11 atoms): 15 s (60 k-points) and 18 s (8×8×8 k-mesh) on 4 vCPUs.", "r²SCAN relaxation (11 atoms, 192 k-points, 2 steps): 11 s on 4 vCPUs (Intel Xeon 6975P-C).", "r²SCAN DFPT electron–phonon coupling with its ground state, Boltzmann resistivity and Eliashberg equations (11 atoms, 216 k-points, 8-point q-mesh, 4,096-point fine k- and q-mesh): 69 min on 60 vCPUs (Intel Xeon).", "Together these used 69 vCPU-hours."]}}